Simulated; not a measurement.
{"formula": "Gd2W3O12", "space_group": "Pba2", "property": "Mössbauer parameters", "of": {"nucleus": "155Gd"}, "method": {"name": "r²SCAN", "program": "dft", "known_error": "In our tests its isomer shifts missed 17 measured ones by 0.02 mm/s on average, of a range of 0.7."}, "notes": ["The parameters are for atoms at rest. Velocities are for the γ ray of 86.5 keV. The coupling is eQVzz, for the ground level's tabulated quadrupole moment Q of +1270 mb (Stone, IAEA, INDC(NDS)-0833, 2021). A site's number counts its element's sites in the structure's order.", "The isomer shift is against a source in SmPd₃, from the density at the nucleus by a straight line that is fitted to the measured shifts of 17 sites. Thirteen of those sites are in closely related silicides, and none is in an oxide. In our tests on three metals, Vzz was 0.4 to 1.6 times the measured one.", "Spin–orbit coupling is left out, which can move the gradients at and beside Gd and W. In our tests it moved some heavy elements' by next to nothing, and Bi's in Bi₂Se₃ by over half.", "The gradients are those of the magnetic state, whose order, uneven filling of the orbitals or slight distortion can give a site a gradient or an asymmetry that the structure's symmetry forbids.", "The remaining notes are on the crystal's structure and ground state.", "In a wide-gap oxide of Ti, V, Nb, Ta, Mo or W, the gap in r²SCAN is typically 0 to 15% below the measured edge of absorption, by our tests.", "r²SCAN can choose the wrong magnetic order, or give one to a crystal that really has none."], "caution": "The crystal's structure or ground state is in some doubt; see the notes after the results.", "structure": {"cell": {"a": 10.452, "b": 10.487, "c": 10.722}, "sites": [["Gd", "4c", 0.0067, 0.1888, 0], ["Gd", "4c", 0.189, 0.5043, 0.4751], ["W", "4c", 0.0027, 0.7932, 0.3807], ["W", "4c", 0.2055, 0.5115, 0.0937], ["W", "4c", 0.2427, 0.7565, 0.7371], ["O", "4c", 0.0065, 0.3716, 0.4279], ["O", "4c", 0.0213, 0.195, 0.2179], ["O", "4c", 0.1147, 0.3858, 0.0283], ["O", "4c", 0.1239, 0.8292, 0.831], ["O", "4c", 0.118, 0.1178, 0.4571], ["O", "4c", 0.1289, 0.9944, 0.0488], ["O", "4c", 0.1441, 0.1809, 0.8358], ["O", "4c", 0.1551, 0.6632, 0.0411], ["O", "4c", 0.1578, 0.8475, 0.4198], ["O", "4c", 0.1695, 0.6429, 0.6377], ["O", "4c", 0.1822, 0.3741, 0.6434], ["O", "4c", 0.1921, 0.5105, 0.2578]], "relaxed_in": "r²SCAN", "starting_structure": "a calculated one from the Alexandria database"}, "values": {"sites": {"Gd1": {"isomer_shift_mm_per_s": 0.57, "quadrupole_coupling_mm_per_s": -5.55, "Vzz_1e21_V_per_m2": -12.6, "asymmetry": 0.08, "Vzz_axis": "at 31° to its shortest bond (to O)"}, "Gd2": {"isomer_shift_mm_per_s": 0.57, "quadrupole_coupling_mm_per_s": -5.83, "Vzz_1e21_V_per_m2": -13.2, "asymmetry": 0.25, "Vzz_axis": "at 48° to its shortest bond (to O)"}}, "mean_isomer_shift_mm_per_s": 0.57}, "ground_state": {"method": "r²SCAN", "program": "dft", "energy_above_hull_meV_per_atom": 23, "magnetic_order": "antiferromagnetic", "kind_of_order_is_decided_in_this_method": false}, "notes_on_the_results": {"notes": ["No hyperfine field is given, since in our tests at Eu and Gd its contact part was 3 to 8 times the whole measured field.", "The remaining notes are on the crystal's structure and ground state.", "The crystal lies 23 meV per atom above another structure of this formula, one from the Materials Project in space group C2/c.", "The magnetic order is undecided, since the lowest states are too close to rank with confidence."]}, "run_times": {"this_property": ["r²SCAN single point with electric field gradients (68 atoms, 36 k-points, spin-polarised): 19 min on 16 vCPUs (Intel Xeon)."]}}